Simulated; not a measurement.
{"formula": "BaCuSF", "space_group": "P4/nmm", "property": "an insulator's quasiparticle gap, as photoemission measures it", "method": {"name": "G₀W₀, starting from the crystal as relaxed in r²SCAN", "program": "dft", "settings": {"start": "HSE06"}, "as_run": ["G₀W₀ from HSE06, by the DFT code, on the structure that r²SCAN relaxed in the DFT code, with the screening's full dependence on frequency and without spin–orbit coupling or phonons."], "by_quantity": ["band gap, least direct gap: G₀W₀ from HSE06"], "in_general": "One step of many-body perturbation theory corrects a starting functional's band edges for screened exchange and correlation. Excitons, phonons and spin–orbit coupling, which usually lower absorption edges, are left out. Started from r²SCAN it averaged 0.1 eV above 24 simple solids' measured gaps, and started from HSE06 0.3, scattering by 0.2. Those tests extrapolated the basis, where this calculation takes the DFT code's correction for it, and their errors needn't hold where compact d or f levels form a band edge. The DFT code calculates the quasiparticle levels. Our own scripts extrapolate them in k-points, apply the DFT code's correction for the incomplete basis, interpolate the corrections onto the crystal's denser bands, and for heavy atoms may estimate spin–orbit coupling from its effect in r²SCAN."}, "notes": ["G₀W₀ from HSE06, by the DFT code, on the structure that r²SCAN relaxed in the DFT code, with the screening's full dependence on frequency and without spin–orbit coupling or phonons."], "caution": "Some of these results are doubtful; see the notes after them.", "values": {"band_gap_by_G₀W₀_from_HSE06_in_eV": 3.55, "least_direct_gap_by_G₀W₀_from_HSE06_in_eV": 3.55, "excess_of_the_least_direct_gap_over_the_band_gap_by_G₀W₀_from_HSE06_in_eV": 0}, "structure": {"origin_choice": 2, "cell": {"a": 4.092, "c": 9.071}, "sites": [["Ba", "2c", 0.25, 0.25, 0.3209], ["Cu", "2a", 0.75, 0.25, 0], ["S", "2c", 0.25, 0.25, 0.8568], ["F", "2b", 0.75, 0.25, 0.5]], "relaxed_in": "r²SCAN", "starting_structure": "a calculated one from the Materials Project"}, "notes_on_the_results": {"notes": ["Band gap by G₀W₀: 3.55 eV, direct, at Γ. Other k-points, in another valley or along a flat band, lie so near an edge in energy that whether the gap is direct is too close to tell. Taken at face value, the valence band is 0.01 eV lower at Z than at Γ.", "In HSE06, G₀W₀'s two edge states lie 2.76 eV apart. With bare exact exchange in place of HSE06's exchange and correlation they would lie 10.3 eV apart, so screening takes back 6.8 eV. The quasiparticles' weights Z are 0.77 at the top and 0.83 at the bottom.", "Convergence: 50 k-points, with the screening and the empty bands cut off at 100 eV, give an unconverged 3.00 eV between the final edge states. Extrapolating the mesh, from 16 and 50 points, changes that by +0.01 eV. The DFT code's own correction for the incomplete basis, taken from two further runs on that finer mesh, one without it and one with it and with the program's own choice of bands and screening cutoff, changes those states' separation by +0.54 eV. The numerical error is about ±0.25 eV, mostly from the basis. That error's share from the basis isn't measured for this crystal, but is taken as 40% of the correction, and at least 0.25 eV.", "The compact d levels of Cu converge very slowly with the basis in GW, so where they form a band edge, the gap rests on the DFT code's correction for that basis, and may be off by a few tenths of an eV. Spin–orbit coupling changes r²SCAN's gap by under 0.02 eV."], "on_the_method": {"caveats": ["The compact d levels of Cu converge very slowly with the basis in GW, so where they form a band edge, the gap rests on the DFT code's correction for that basis, and may be off by a few tenths of an eV.", "The numerical error is about ±0.25 eV, mostly from the basis. That error's share from the basis isn't measured for this crystal, but is taken as 40% of the correction, and at least 0.25 eV."], "uncertainty_of_the_calculation": {"band gap": "0.25 eV"}}}, "run_times": {"this_calculation": ["G₀W₀@HSE06 quasiparticle energies with their ground state, 2 runs (8 atoms, 387 bands, 100 eV screening cutoff): 23 s (16 k-points) and 46 s (50 k-points) on 4 vCPUs (AMD EPYC).", "G₀W₀@HSE06 quasiparticle energies without the basis correction, with their ground state (8 atoms, 50 k-points, 387 bands, 100 eV screening cutoff): 63 s on 4 vCPUs (Intel Xeon).", "G₀W₀@HSE06 quasiparticle energies with the basis correction, with their ground state (8 atoms, 50 k-points, 250 bands, 100 eV screening cutoff): 68 s on 4 vCPUs (Intel Xeon).", "r²SCAN single point with band energies (8 atoms, 64 k-points, bands at 12 k-points): 5 s on 4 vCPUs (AMD EPYC).", "r²SCAN+SOC single point with band energies (8 atoms, 64 k-points, with a search for the band edges over many further k-points): 21 s on 16 vCPUs (Intel Xeon).", "Together these used 19 vCPU-minutes."]}}